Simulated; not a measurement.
{"formula": "W6Co6C", "space_group": "Fd-3m", "property": "magnetic ground state among collinear orders", "method": {"name": "r²SCAN", "program": "dft", "known_error": "On metals of V to Ni other than oxides and halides in our tests, it told rightly whether a magnet has a net moment or is an antiferromagnet in 82 of 96, made strong magnets' net moments 14% too large on average, and gave moments to 13 of 22 that have no magnetic order. Its competing phases and elements may have used one too. Put on one zero, their energies agreed within 0.13 meV per atom in nine of ten, but about one magnetic run in fifty ended in another state."}, "notes": ["The moments are spins alone, and a site's is that within a sphere whose radius is about 0.4 of its atom's shortest bond.", "A label such as Co1 counts that element's sites, in the structure's order.", "The values with spin–orbit coupling rest on a further run, with no atom moved and the spins started along c. All the others leave it out.", "Moments that are too large can reverse the polarisation's sign, as they do in iron.", "r²SCAN puts the magnetic metals Cr, Fe and Co too low in energy beside many of their compounds, so one that has been made can seem unstable, most of all where that element is among its competing phases.", "In our tests r²SCAN made most magnetic metals' net moments too large, a few by over half. A weak moment can be several times too large, and even a large one may not be real."], "caution": "Some of these results are doubtful; see the notes after them.", "structure": {"origin_choice": 2, "cell": {"a": 10.887}, "sites": [["W", "48f", 0.4278, 0.125, 0.125], ["Co", "16c", 0, 0, 0], ["Co", "32e", 0.2051, 0.2051, 0.2051], ["C", "8b", 0.375, 0.375, 0.375]], "relaxed_in": "r²SCAN", "starting_structure": "a calculated one from the Open Quantum Materials Database"}, "values": {"magnetic_order": "ferromagnetic", "kind_of_order_is_decided_in_this_method": true, "net_moment_μB_per_formula_unit": 9.57, "magnetisation_T": 0.69, "site_moments_μB": {"W": 0.03, "Co1": 1.62, "Co2": 1.65}, "spin_polarisation_at_fermi_level_percent": -29, "with_spin_orbit": {"sizes_of_spin_moments_μB": {"Co": 1.64}, "net_spin_moment_μB_per_formula_unit": 9.6}, "without_it_on_the_same_k_points": {"sizes_of_spin_moments_μB": {"Co": 1.65}, "net_spin_moment_μB_per_formula_unit": 9.7}, "list_of_orders": [{"order": "parallel spins", "energy_meV_per_magnetic_atom": 0}, {"order": "spins opposed in half of the Co1–Co2 pairs at 2.34 Å, none of the Co1–Co1 pairs at 3.85 Å and all of the Co2–Co2 pairs at 3.97 Å", "energy_meV_per_magnetic_atom": 62}, {"order": "spins opposed in half of the Co1–Co2 pairs at 2.34 Å, 2/3 of the Co1–Co1 pairs at 3.85 Å and all of the Co2–Co2 pairs at 3.97 Å", "energy_meV_per_magnetic_atom": 63}]}, "ground_state": {"method": "r²SCAN", "program": "dft", "energy_above_hull_meV_per_atom": 40}, "notes_on_the_results": {"notes": ["By their coarse meshes of k-points, the list's energies can be several meV off.", "The polarisation is averaged over about 0.1 eV, and is negative since it favours the minority spin.", "This is the lowest state found from ten collinear starts. The list's distances and energies, per Co, are from rougher runs with fewer k-points, on the structure relaxed from parallel spins. With the two compared states relaxed and with the full k-points, the best other state lies 54 meV per Co higher. The list leaves out further states, from +109 up."]}}